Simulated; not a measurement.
{"formula": "KAg5F8", "space_group": "P1", "property": "Bader charges", "method": {"name": "r²SCAN, with Bader's analysis of the density", "program": "our DFT code", "known_error": "In our tests on over 100 crystals, our DFT code's and VASP's mean charges of an element differed by 0.01 e in the median, and by about 0.3 e at most, in perchlorates, where our DFT code's match a calculation with all the electrons."}, "notes": ["Sites are numbered by element in the order of the structure's list, and are given only where an element's atoms differ by 0.05 e or more.", "A Bader charge is not an oxidation state: in a salt it's usually smaller, and in an alloy it also counts how the atoms share the space.", "Our own script averages the atoms' charges, and gives any maximum of the density on a bond between two like atoms of a non-metal or metalloid to those atoms.", "The remaining notes are on the crystal's structure and ground state.", "r²SCAN can choose the wrong magnetic order, or give one to a crystal that really has none."], "caution": "The crystal's structure or ground state is in some doubt; see the notes after the results.", "values": {"mean_charges_e": {"K": 0.89, "Ag": 0.96, "F": -0.71}, "charges_of_unlike_sites_e": {"Ag1": 0.82, "Ag2": 0.86, "Ag3": 1.14, "Ag4": 1.16, "Ag5": 0.84}, "mean_basin_volumes_Å3": {"K": 19.0, "Ag": 17.2, "F": 13.4}}, "structure": {"cell": {"a": 3.425, "b": 6.801, "c": 9.498, "alpha": 78, "beta": 79.03, "gamma": 86.04}, "sites": [["K", "1a", 0, 0, 0], ["Ag", "1a", 0.1117, 0.3543, 0.6743], ["Ag", "1a", 0.1083, 0.829, 0.6307], ["Ag", "1a", 0.4828, 0.5, 1.002], ["Ag", "1a", 0.72, 0.1847, 0.3735], ["Ag", "1a", 0.7791, 0.6716, 0.3315], ["F", "1a", 0.1353, 0.6945, 0.8659], ["F", "1a", 0.1614, 0.9478, 0.3637], ["F", "1a", 0.262, 0.4073, 0.3938], ["F", "1a", 0.4606, 0.7278, 0.1281], ["F", "1a", 0.5276, 0.2755, 0.8711], ["F", "1a", 0.6394, 0.6008, 0.5891], ["F", "1a", 0.6273, 0.0941, 0.6073], ["F", "1a", 0.8236, 0.2961, 0.1426]], "relaxed_in": "r²SCAN", "starting_structure": "a calculated one from the Alexandria database"}, "ground_state": {"method": "r²SCAN", "program": "our DFT code", "energy_above_hull_meV_per_atom": 28, "magnetic_order": "antiferromagnetic"}, "notes_on_the_results": {"notes": ["The remaining notes are on the crystal's structure and ground state.", "The crystal's relaxation moved far from the starting structure.", "Without a U, the gap in r²SCAN of a compound with moments on an open d shell can be several times too narrow."]}, "run_times": {"this_property": ["Our DFT code, r²SCAN single point with Bader charges (28 atoms, 245 k-points, spin-polarised): 2.2 min on 16 vCPUs (AMD EPYC)."]}}